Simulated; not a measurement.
{"step": "Co(iPr-amd)* → Co(CH3CH(CH3)NC(CH3)NC(CH3)CH3)* + H*", "abbreviations": {"iPr-amd": "N,N'-diisopropylacetamidinate, C8H17N2"}, "face": "CoSi(100)", "about": "Part of a network of reactions for the thermal atomic layer deposition of CoSi on itself. The slab was cut from the crystal at rev-vdW-DF2's lattice (a = 4.419 Å), and is 7.5 Å thick, with its lowest 50% of atoms held and Co and Si outermost. In rev-vdW-DF2 it had the lowest surface energy, by only 1 to 3%, of 29 endings of 6 low-index faces that aren't polar, each in its smallest cell, at chemical potentials midway between those of the film's equilibria with its two neighbouring solids. In rev-vdW-DF2's tests of this slab with Cl, CO and an adatom, a finer k-mesh than the energies' moved an energy of adsorption by up to 0.008 eV (0.5%), a wider cell (where the site was the same) by 0.005 eV (0.3%), and more held layers by 0.01 eV (0.7%), where the percentages are of those energies' mean size. The clean slab has no moment in rev-vdW-DF2, but r²SCAN+rVV10 has a magnetic state that is 20 meV an atom lower, which isn't used.", "method": "Plane-wave PAW DFT in our DFT code. rev-vdW-DF2 made the structures and vibrations, from starts that learned potentials proposed, and r²SCAN+rVV10, optB88-vdW and RPBE are single points on those structures. optB88-vdW is close kin to rev-vdW-DF2, so their agreement shows little, and RPBE has no dispersion, so it binds large fragments too weakly. A star marks what is adsorbed. Each fragment is alone in its cell on a clean face, where a film that grows is crowded and rough. Energies are electronic, with no zero-point energy unless they say so. The slab is Co64Si64, with its lowest 64 atoms held, in a cell of 1.56 nm² by 27.5 Å, with a dipole correction. Its k-mesh is 2×2 shifted for structures and 2×2 shifted for energies, which are extrapolated from a Gaussian smearing of 0.2 eV. Each energy had a search for lower electronic states. rev-vdW-DF2's also tested for a magnet, and the other methods have spin only where it found one. Wavenumbers are with the slab held still, so by the reduced mass the stretch of a bond to one of its atoms is too low, by up to about half where that atom is much the lighter. Reactants and products are each at their lowest found, and apart, from runs that aren't among those timed here. Atoms count as bonded within 1.22 times the sum of their covalent radii plus 0.1 Å, and hollows of different stacking aren't told apart.", "search": "The learned potential PET-MAD began 18 scans and 40 guesses with the bonds half made, and refined the lowest, which it also tried at 24 other places. Another learned potential climbed from 32 copies of the lowest tops. DFT tried 4 of the lowest paths, and a lower one may exist. Moves between sites and conformers are taken to be faster than the step. One calculator jumped between all these structures, which is the likely cause of any warning on its trajectory's energy.", "known_errors": ["Against 15 barriers of small molecules on Ru, Rh, Ir and NiAl, derived from measurements (three are those of functionals that match molecular beams, one of them RPBE), the mean absolute error was 0.41 eV (46% of the mean size) in rev-vdW-DF2, 0.50 (55%) in r²SCAN+rVV10, 0.35 (39%) in optB88-vdW and 0.16 (18%) in RPBE. On average rev-vdW-DF2 put the 7 from the gas 0.56 eV (77%) too low, the 5 splittings on the surface 0.29 eV (31%) too low and the 3 recombinations 0.28 eV (22%) too high. In rev-vdW-DF2, 29 differences between them of over 0.2 eV (0.87 on average) were 58% off, and 86% had the right sign. So rev-vdW-DF2 missed our pass mark (0.2 eV and 25%, with differences under 50% off and 85% right in sign). RPBE met it. Trends between faces are barely tested. No measured case had a halogen, a precursor or a large ligand, or was on Mo or a silicide.", "In all 26 whole reactions that were checked against tabulated enthalpies (of metal halides, carbonyls and RuO₄), all four methods put the way from the gaseous precursor to the film too far uphill, by a mean 1.6 to 1.9 eV a molecule (47% to 57% of the mean size). Their spread doesn't show this error, and how it's shared among the steps is unknown.", "A random 162 steps were searched again on PET-MAD alone, about three times as hard and from another seed. In rev-vdW-DF2 its top was over 0.1 eV lower (about 14% of a typical barrier) in 24, and that much higher in 11. Only 10 of the lower ones were converged saddles that lead to the products, and those were at most 0.5 eV lower.", "As a test of the program alone, VASP made r²SCAN+rVV10 single points on the same structures for 1099 steps of smaller fragments without spin. Its barriers differed from our DFT code's by a mean 0.004 eV (0.6% of their mean size), and by at most 0.03."], "outcome": "The top is a saddle that was converged on DFT's forces, with a negative curvature along its mode. DFT relaxations from its two sides gave the structures before and after it. Those could stop at 0.05 eV/Å, so either may be a shelf and no true minimum.", "top_above_the_reactants_eV": {"rev-vdW-DF2": 1.2, "r²SCAN+rVV10": 1.28, "optB88-vdW": 1.22, "RPBE": 1.3, "range": "0.10 eV, 8% of their mean size (0.08 eV without RPBE)"}, "reaction_energy_eV": {"rev-vdW-DF2": 0.18, "r²SCAN+rVV10": 0.14, "optB88-vdW": 0.2, "RPBE": 0.17, "range": "0.06 eV, 35% of their mean size (0.06 eV without RPBE)", "signs": "agree"}, "rates": {"about": "By transition-state theory, at kT/h over the highest in free energy of the top and the two sides, with no tunnelling, diffusion or count of equivalent paths. Where two fragments meet, a constant is per site, and is to be multiplied by both coverages. The adsorbate's atoms vibrate harmonically on a rigid slab, with imaginary modes and those under 50 cm⁻¹ raised to that, which understates the entropy of what is loosely bound.", "°C": [200, 300, 400], "forward": {"rev-vdW-DF2_zero_point_change_to_the_top_eV": -0.2, "rev-vdW-DF2_prefactor_over_the_top_at_300_°C_per_s": "9.0e+12", "log10_rate_constant_per_s": {"rev-vdW-DF2": [2.2, 4.2, 5.6], "r²SCAN+rVV10": [1.3, 3.4, 4.9], "optB88-vdW": [1.9, 3.9, 5.4], "RPBE": [1.1, 3.3, 4.8], "range": [1.1, 0.9, 0.8], "range_without_RPBE": [0.9, 0.8, 0.7]}}, "backward": {"rev-vdW-DF2_zero_point_change_to_the_top_eV": -0.03, "rev-vdW-DF2_prefactor_over_the_top_at_300_°C_per_s": "1.1e+13", "log10_rate_constant_per_s": {"rev-vdW-DF2": [2.5, 4.4, 5.7], "r²SCAN+rVV10": [1.1, 3.3, 4.8], "optB88-vdW": [2.3, 4.3, 5.6], "RPBE": [1.2, 3.3, 4.8], "range": [1.4, 1.1, 0.9], "range_without_RPBE": [1.4, 1.1, 0.9]}}}, "in_rev-vdW-DF2": {"apart": {"Co(iPr-amd)*": "Co to 3 Co and 2 Si; N to 1 Co; N to 1 Si", "Co(CH3CH(CH3)NC(CH3)NC(CH3)CH3)*": "Co to 3 Co and 2 Si; C to 1 Si; N to 1 Co", "H*": "H to 1 Co and 1 Si"}, "along_the_path": {"before": {"eV_against_the_top_on_the_structures_mesh": -0.69, "parting_C8–H9_Å": 1.14, "bonded": "Co to 3 Co and 2 Si; N to 1 Co"}, "top": {"eV_against_the_top_on_the_structures_mesh": 0.0, "parting_C8–H9_Å": 1.82, "bonded": "Co to 3 Co and 2 Si; C to 1 Co; H to 1 Co; N to 1 Co"}, "after": {"eV_against_the_top_on_the_structures_mesh": -0.05, "parting_C8–H9_Å": 2.57, "bonded": "Co to 3 Co and 2 Si; C to 1 Co; H to 1 Co; N to 1 Co"}}, "at_the_top": {"bonds_to_the_slab_Å": {"Co1–Si(s)": [2.22, 2.23], "Co1–Co(s)": [2.59, 2.59, 2.66], "C6–Co(s)": [2.24], "H9–Co(s)": [1.53], "N18–Co(s)": [1.87]}, "own_bonds_Å": {"C2–C6": 1.51, "Co1–N7": 1.98, "C6–N7": 1.41, "N7–C8": 1.32, "C8–C10": 1.5, "C8–C14": 1.51, "Co1–N18": 2.03, "C6–N18": 1.39, "N18–C19": 1.48, "C19–C21": 1.53, "C19–C25": 1.53}, "bader_charge_e": -0.33, "bader_charges_e": {"Co1": 0.16, "C2": 0.03, "C6": 0.65, "N7": -1.14, "C8": 0.57, "C10": 0.03, "C14": 0.03, "N18": -1.04, "C19": 0.34, "C21": 0.02, "C25": 0.02}, "work_function_eV": {"clean": 4.79, "with_it": 3.82}, "d_band_centre_of_the_bonded_atoms_when_clean_eV": -1.12, "moment_of_the_cell_μB": 0.89, "largest_move_of_a_slab_atom_Å": 0.28, "wavenumbers_cm-1": "224i 53 68 76 92 116 127 156 163 163 180 192 196 224 226 249 264 272 287 301 306 343 373 399 420 437 524 545 550 598 665 755 777 850 889 901 912 920 962 979 992 1015 1056 1096 1109 1142 1194 1214 1265 1300 1341 1343 1347 1352 1358 1364 1395 1404 1410 1417 1421 1425 1428 1440 1449 1462 1471 1683 2910 2910 2916 2927 2931 2937 2982 2987 2995 3006 3016 3017 3023 3028 3052 3065", "structure_Å": "Co1 0.00 0.00 1.19; C2 -2.62 -2.36 3.02; H3 -3.63 -2.04 2.76; H4 -2.48 -2.29 4.11; H5 -2.53 -3.41 2.72; C6 -1.62 -1.48 2.29; N7 -0.21 -1.56 2.40; C8 0.55 -2.52 2.89; H9 0.91 -3.54 1.42; C10 1.99 -2.17 3.14; H11 2.32 -1.35 2.50; H12 2.65 -3.04 2.98; H13 2.10 -1.86 4.19; C14 0.04 -3.73 3.64; H15 -0.75 -4.27 3.11; H16 -0.33 -3.43 4.63; H17 0.88 -4.43 3.79; N18 -1.89 -0.17 1.91; C19 -2.52 0.88 2.73; H20 -2.71 1.70 2.01; C21 -1.50 1.36 3.76; H22 -0.57 1.70 3.26; H23 -1.90 2.21 4.33; H24 -1.24 0.56 4.47; C25 -3.85 0.53 3.40; H26 -4.31 1.45 3.79; H27 -4.57 0.09 2.68; H28 -3.73 -0.17 4.24; Co(s) 0.29 -1.48 -0.91; Si(s) -0.78 0.76 -0.75; Si(s) 1.95 0.11 0.13; Co(s) 0.78 2.25 -0.01; Co(s) -2.23 -0.90 0.22; Co(s) 0.88 -4.03 -0.03"}}, "notes": ["Whatever has over nine atoms other than H is in a wider cell than the rest. Each energy is taken against its own cell's clean slab."], "doubts": ["Some of these results are doubtful; see the notes after them."], "notes_on_the_results": {"doubts": ["Co(iPr-amd)* has a moment, but r²SCAN+rVV10 would make the whole slab a magnet. So that method ran without spin, and its energy includes rev-vdW-DF2's change with spin, of -0.00 eV.", "Co(CH3CH(CH3)NC(CH3)NC(CH3)CH3)* has a moment, but r²SCAN+rVV10 would make the whole slab a magnet. So that method ran without spin, and its energy includes rev-vdW-DF2's change with spin, of -0.00 eV.", "The top has a moment, but r²SCAN+rVV10 would make the whole slab a magnet. So that method ran without spin, and its energy includes rev-vdW-DF2's change with spin, of -0.01 eV."]}, "run_times": ["a search for a fragment's poses with the learned potential PET-MAD (156 atoms): 2,468 s on 16 vCPUs (Intel Xeon).", "a search for a step's saddles with the learned potential PET-MAD (156 atoms): 2,332 s on 16 vCPUs (AMD EPYC).", "rev-vdW-DF2 search for a saddle and its ends in our DFT code, with the learned potential PET-MAD choosing the steps, 2 runs (156 atoms): 2,886 to 3,298 s each on 16 vCPUs (Intel Xeon).", "rev-vdW-DF2 relaxation of a slab in our DFT code (128 atoms): 64 s on 16 vCPUs (AMD EPYC).", "rev-vdW-DF2 single point on a slab in our DFT code, with a search for lower electronic states, 4 runs (128 to 156 atoms): 39 to 2,202 s each on 16 vCPUs (AMD EPYC).", "r²SCAN+rVV10 single point on a slab in our DFT code, with a search for lower electronic states, 2 runs (128 to 156 atoms): 226 to 311 s each on 16 vCPUs (AMD EPYC).", "optB88-vdW single point on a slab in our DFT code, with a search for lower electronic states, 2 runs (128 to 156 atoms): 64 to 880 s each on 16 vCPUs (AMD EPYC).", "RPBE single point on a slab in our DFT code, with a search for lower electronic states, 2 runs (128 to 156 atoms): 42 to 1,084 s each on 16 vCPUs (AMD EPYC).", "searches for saddles and their ends with a learned potential, and not DFT (156 atoms): 28 s on one shared H100.", "rev-vdW-DF2 force constants of an adsorbate by finite differences in our DFT code, 5 runs (156 atoms): 1,184 to 3,267 s each on 16 vCPUs (AMD EPYC, Intel Xeon)."]}